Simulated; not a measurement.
{"material": "HfO2 with C on 3.12% of the anion sites and compensating vacancies on 3.12% of the O sites, stress-free", "series": ["Fluorite oxides with 2 C on anion sites and 2 anion vacancies, in a cell of 32 formula units, stress-free: the host changes", "HfO2 with n C on anion sites and n anion vacancies, in a cell of 32 formula units, stress-free: the number n changes"], "method": "Plane-wave PAW DFT in our DFT code, with static nuclei, in a neutral periodic cell of 32 formula units, Hf32C2O60. Structures were searched with the learned potential PET-MAD, which also proposed the steps, and relaxed on r²SCAN+rVV10's forces at the k-point (¼, ¼, ¼). Values in r²SCAN, PBEsol and LDA are each relaxed again in that functional, on its own lattice, and HSE06's are single points on the r²SCAN+rVV10 structures. Energies, gaps and charges are taken on four k-points that include Γ, after a search for lower electronic states, which also tries spin in the main method, and in the others if the gap is narrow. A gap is between the last filled and the first empty level there, a defect's included. The smooth cutoff is centred at 570 eV, or 510 eV in HSE06. The cell's edges are free and its angles held. The polar phase's long axis is a, its polar and spacer layers alternate along b, and its polar axis is c. Space groups are those of the pure oxides. The starting state was tested for a plateau by relaxing its atoms further, towards 0.001 eV/Å, and then its cell if they moved, and any fall of over 0.5 meV per formula unit was kept. The reversed states and any minimum on a route weren't tested so. Coordinations are Hoppe's effective ones, with their weighted bond lengths. The dopants' and vacancies' sites aren't searched again in the reversed state, so it can differ in energy. Uniform reversal is a climbing elastic band on which the rows of anions along c are held in step, as is the ions' net shift along a and b. The atoms are otherwise free. A barrier is its top over the starting state. That top wasn't tested for a second unstable direction, so a lower way may lie beside it. The polarisation is half the charge that a reversal moves along c, by Berry phases. Those phases, and the images' and the reversed state's energies, are at (¼, ¼, ¼). The steepest slope is the field along c at which the band's own path would run downhill throughout. Nothing is relaxed in a field, so it only estimates the intrinsic coercive field. Real films switch by nuclei and moving walls, at lower fields. The free path holds no atoms, and its barrier depends on the cell's size. It was searched with PET-MAD, on which its way between the saddles rests. The other methods have only the saddle that is highest in the main one.", "known_errors": ["The checks against measurements give mean differences, for r²SCAN+rVV10 unless another method is named. Our marks were set beforehand. A value's is in brackets, and changes between compositions or stresses have to be within 50% of their size, with 80% going the right way.", "The polarisation by the tetragonal route, against spontaneous ones inferred from Y-doped HfO2 films: 12% off on 3 values (mark 20%). This met our marks.", "That polarisation, against √3 times the remanent one of (111) HfO2 films with Ce, Y or Zr: 2.1 times as large on 5 values (mark 20%); the changes are 46% off; 2 of 2 go the right way. This missed our marks. A remanent value counts only the part of a film that is polar and switches.", "The steepest slope of a uniform reversal's energy against its polarisation, on the route where it's least, against the coercive fields along c of (111) HfO2 films with Ce, Y or Zr: 7.7 times as large on 5 values (mark 50%). This missed our marks. Films switch by nuclei and moving walls.", "Barriers have no measured values. Other dopants weren't checked, nor the effects of vacancies or strain.", "VASP's r²SCAN+rVV10 differs by 4% on 22 barriers (of 74 meV per formula unit on average).", "In undoped crystals, on 24 barriers (of 106 meV per formula unit on average), the differences from the RPA are 5% for r²SCAN+rVV10, 7% for r²SCAN, 5% for PBEsol, 9% for LDA and 12% for HSE06.", "The free path is searched twice, the second time harder, and the lower sound one is kept. ", "Our DFT code warns that the Berry phases' mesh is coarse, but 2×2×4 k-points changed 15 polarisations by 0.3% at most.", "Another quasi-random arrangement of the dopants changed 48 uniform barriers by 11% on average, and 37 meV per formula unit at most."], "doubts": ["Some of these results are doubtful; see the notes after them."], "starting_state": {"r²SCAN+rVV10": {"a_b_c_A": [5.225, 4.987, 5.076], "volume_per_cation_site_A3": 33.07, "by_element": {"Hf": {"coordination": 6.6, "bond_A": 2.133, "bader_charge_e": 2.66}, "O": {"coordination": 3.4, "bond_A": 2.13, "bader_charge_e": -1.37}, "C": {"coordination": 3.4, "bond_A": 2.222, "bader_charge_e": -1.48}}, "mean_anion_shifts_from_fluorite_A": {"tetragonal_along_a": 0.32, "polar_along_c": 0.281, "antipolar_along_c": 0.274}}, "gap_eV": {"r²SCAN+rVV10": 1.19, "HSE06": 1.72}}, "uniform_reversal": {"by the tetragonal structure": {"motion": "The threefold oxygens go back through their fluorite sites, and the same layers end polar.", "no_band_to_a_reversed_state": "In r²SCAN+rVV10 the reversed state distorted past our own limits for counting it as that phase, or changed its variant. It ended 0.21 Å rms from the pure polar phase, with 3 atoms over 0.7 Å from its sites, and 23% of the way to the tetragonal phase.", "r²SCAN+rVV10": {"tetragonal_minimum": "a distorted one, in which only 42% of the Hf and Zr that could have eight bonds keep them", "anions'_mean_travel_against_the_cations_A": 0.3, "effective_charge_of_an_anion_over_that_travel_e": -2.06, "images": {"charge_switched_uC_per_cm2": [0.0, 7.2, 15.2, 23.5, 32.5, 47.5, 57.9], "energy_meV_per_formula_unit": [0.0, 12.1, 39.9, 63.3, 71.1, 59.4, 48.0], "largest_force_left_eV_per_A": 0.06}}, "top": {"r²SCAN+rVV10": {"a_b_c_A": [5.2, 5.021, 5.087], "volume_per_cation_site_A3": 33.2, "by_element": {"Hf": {"coordination": 6.2, "bond_A": 2.126, "bader_charge_e": 2.66}, "O": {"coordination": 3.2, "bond_A": 2.124, "bader_charge_e": -1.37}, "C": {"coordination": 3.7, "bond_A": 2.26, "bader_charge_e": -1.52}}, "mean_anion_shifts_from_fluorite_A": {"tetragonal_along_a": 0.276, "polar_along_c": 0.109, "antipolar_along_c": 0.082}}, "gap_eV": {"r²SCAN+rVV10": 1.5, "HSE06": 2.11}}}, "with the layers changing roles": {"motion": "The spacer layers turn polar as the polar ones turn into spacers. Halfway is the Pbcn structure, or the tetragonal one where the antipolar shift vanishes.", "barrier_meV_per_formula_unit": null, "another_way": "In r²SCAN+rVV10 this band keeps an antipolar shift halfway, as the Pbcn structure does. A second band to the same state, begun by the tetragonal structure, didn't settle on a saddle. Its highest image lies at 76.3 meV per formula unit.", "polarisation_uC_per_cm2": {"r²SCAN+rVV10": 46.5, "r²SCAN": 43.8, "PBEsol": 45.8, "LDA": 48.4}, "steepest_slope_as_a_field_there_and_back_MV_per_cm": {"r²SCAN": [21.5, 11.2]}, "reversed_state's_energy_meV_per_formula_unit": {"r²SCAN+rVV10": 40.7, "r²SCAN": 36.5, "PBEsol": 36.6, "LDA": 42.5}, "no_field": "In r²SCAN+rVV10, PBEsol and LDA the band takes another way, or is too irregular for one.", "antipolar_shift_near_halfway_A": {"r²SCAN+rVV10": 0.37, "r²SCAN": 0.37, "PBEsol": 0.37, "LDA": 0.35}, "r²SCAN+rVV10": {"anions'_mean_travel_against_the_cations_A": 0.534, "effective_charge_of_an_anion_over_that_travel_e": -1.86, "images": {"charge_switched_uC_per_cm2": [0.0, 9.7, 20.5, 32.2, 42.5, 50.5, 54.4, 53.9, 51.0, 52.7, 54.8, 72.4, 93.1], "energy_meV_per_formula_unit": [0.0, 13.7, 46.9, 78.6, 95.7, 101.6, 98.0, 100.7, 104.5, 108.8, 112.2, 85.3, 40.7], "largest_force_left_eV_per_A": 1.34}}, "top": {"r²SCAN+rVV10": {"a_b_c_A": [5.537, 4.959, 5.146], "volume_per_cation_site_A3": 35.32, "by_element": {"Hf": {"coordination": 5.6, "bond_A": 2.086, "bader_charge_e": 2.67}, "O": {"coordination": 2.9, "bond_A": 2.083, "bader_charge_e": -1.37}, "C": {"coordination": 3.6, "bond_A": 2.225, "bader_charge_e": -1.56}}, "mean_anion_shifts_from_fluorite_A": {"tetragonal_along_a": 0.477, "polar_along_c": -0.052, "antipolar_along_c": 0.303}}, "gap_eV": {"r²SCAN+rVV10": 0.73, "HSE06": 1.21}}}, "across the cation planes": {"motion": "The threefold oxygens go on through a plane of cations, by the Pbcm structure. That moves charge the opposite way to the other two routes.", "no_band_to_a_reversed_state": "In r²SCAN+rVV10 the reversed state distorted past our own limits for counting it as that phase, or changed its variant. It ended 0.22 Å rms from the pure polar phase, with 3 atoms over 0.7 Å from its sites, and 28% of the way to the tetragonal phase."}}, "lowest_free_path_found": {"search": "PET-MAD relaxed 6 paths, towards 1 reversed state. The one that was kept, by its r²SCAN+rVV10 top, began as the route with the layers changing roles, taken as a moving front. It has 2 high summits in PET-MAD, of which r²SCAN+rVV10 refined 1.", "barrier_meV_per_formula_unit": null}, "notes_on_the_results": {"doubts": ["A force of 1.04 eV/Å is left in the top of the route with the layers changing roles, so its energy isn't given.", "In images of the route with the layers changing roles, our DFT code warned of no_initial_moments.", "The structure found as the free path's top lies no higher than an end of its path in r²SCAN+rVV10 (1.2 meV per formula unit) and HSE06 (0.0 meV per formula unit), so no barrier is given.", "r²SCAN+rVV10 found no saddle near the free path's top, which was only relaxed across PET-MAD's path, and wasn't relaxed in other functionals.", "The free path's top lies at 1.76 eV a cell in PET-MAD and 0.04 in r²SCAN+rVV10, where an atom has moved 0.69 Å from the path. So the search is a poor guide here, and it wasn't tested that this saddle still joins the two states."]}, "run_times": ["tighter r²SCAN+rVV10 relaxations of the phases in our DFT code, 5 runs (94 atoms): 80 to 113 s each on 8 vCPUs (AMD EPYC 9755, Intel Xeon 6975P-C).", "one route's r²SCAN+rVV10 relaxations and elastic bands in our DFT code, with starts and steps from PET-MAD, 4 runs (94 atoms): 265 to 8,765 s each on 8 vCPUs (AMD EPYC 9755).", "a search for paths with PET-MAD, and its r²SCAN+rVV10 saddles in our DFT code, 2 runs (94 atoms): 563 to 749 s each on 16 vCPUs (Intel Xeon 6975P-C).", "r²SCAN+rVV10 single points in our DFT code, with a search for lower electronic states and Bader charges (94 atoms): 3,133 s on 8 vCPUs (AMD EPYC 9755).", "the phases, bands and saddle relaxed again in r²SCAN, in our DFT code, with steps from PET-MAD (94 atoms): 2,757 s on 8 vCPUs (AMD EPYC 9755).", "tighter r²SCAN relaxations of the phases in our DFT code (94 atoms): 510 s on 8 vCPUs (AMD EPYC 9755).", "r²SCAN single points in our DFT code, with a search for lower electronic states (94 atoms): 674 s on 8 vCPUs (AMD EPYC 9755).", "the phases, bands and saddle relaxed again in PBEsol, in our DFT code, with steps from PET-MAD (94 atoms): 1,793 s on 8 vCPUs (AMD EPYC 9755).", "tighter PBEsol relaxations of the phases in our DFT code (94 atoms): 297 s on 8 vCPUs (AMD EPYC 9755).", "PBEsol single points in our DFT code, with a search for lower electronic states (94 atoms): 246 s on 8 vCPUs (AMD EPYC 9755).", "the phases, bands and saddle relaxed again in LDA, in our DFT code, with steps from PET-MAD (94 atoms): 3,075 s on 8 vCPUs (AMD EPYC 9755).", "tighter LDA relaxations of the phases in our DFT code (94 atoms): 226 s on 8 vCPUs (AMD EPYC 9755).", "LDA single points in our DFT code, with a search for lower electronic states (94 atoms): 398 s on 8 vCPUs (AMD EPYC 9755).", "HSE06 single points in our DFT code, with a search for lower electronic states (94 atoms): 185 s on one H100.", "r²SCAN+rVV10 single points in our DFT code, with a search for lower electronic states and Berry phases (94 atoms): 2,851 s on 8 vCPUs (AMD EPYC 9755).", "r²SCAN single points in our DFT code, with a search for lower electronic states and Berry phases (94 atoms): 2,426 s on 8 vCPUs (AMD EPYC 9755).", "PBEsol single points in our DFT code, with a search for lower electronic states and Berry phases (94 atoms): 717 s on 8 vCPUs (AMD EPYC 9755).", "LDA single points in our DFT code, with a search for lower electronic states and Berry phases (94 atoms): 850 s on 8 vCPUs (AMD EPYC 9755).", "r²SCAN+rVV10 single points in our DFT code, with a search for lower electronic states (94 atoms): 1,309 s on 8 vCPUs (AMD EPYC 9755)."]}